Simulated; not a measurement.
{"formula": "Gd2Co17", "space_group": "R-3m", "property": "optical response and colour of a metal", "method": {"name": "r²SCAN", "program": "dft", "known_error": "In our tests on 21 metals, its reflectance near 633 nm missed the measured one by 4 percentage points in the median, but by 19 to 28 in copper, TiN and AuAl₂, and in an earlier test by 38 in VN."}, "notes": ["The spectrum is that of independent particles, without local fields or spin–orbit coupling. The free electrons' damping isn't calculated, but taken as 0.1 eV. The transitions between bands are smeared by 0.1 eV, and their lifetimes, which would smooth peaks and dips, are left out.", "A reflectance is a flat surface's at normal incidence, and the colour is that of its mirror reflection in daylight. They and ε are means over polarisations. The film is free-standing and has that mean ε, and the sunlight is AM1.5G. The sphere is far smaller than the wavelength, and a value for a range is a mean over photon energy. The dip is the lowest clear local minimum from 390 to 750 nm, and its place is only rough.", "These are the figures of the magnetic order that is given, and can change much with that order. The plasma energy and colour can be far off if the moments are false. r²SCAN misplaces the f levels of Gd, so the transitions from or to them are unreliable.", "The lowest plasmon is taken as the first energy at which ε₁ rises through zero with an ε₂ under 2, or under 5 if that zero is sharp. The strongest peak of energy loss can lie far higher. Over 8 eV ε₁ often grazes zero, so the plasmon can be many eV wide, and another zero could have counted. Its energy hasn't been tested against measurement.", "The remaining notes are on the crystal's structure and ground state.", "r²SCAN can give a metal moments that are too large, or that the real one lacks, and can choose the wrong order."], "structure": {"cell": {"a": 8.29, "c": 12.095}, "sites": [["Gd", "6c", 0, 0, 0.3441], ["Co", "6c", 0, 0, 0.0944], ["Co", "9d", 0.5, 0, 0.5], ["Co", "18f", 0.2895, 0, 0], ["Co", "18h", 0.165, 0.835, 0.1773]], "relaxed_in": "r²SCAN", "starting_structure": "a measured one from the Crystallography Open Database"}, "values": {"unscreened_plasma_energy_of_free_electrons_eV": 3.61, "polarisation_of_plasmon_and_onset": "none, as they are those of the mean ε", "lowest_plasmon_eV": 9.08, "interband_onset_eV": null, "reflectance_percent": {"450 nm": 60, "550 nm": 56, "633 nm": 56, "650 nm": 57}, "permittivity_at_633_nm": {"ε1": -1.8, "ε2": 21}, "dip_in_reflectance": {"wavelength_nm": 560, "reflectance_percent": 56}, "interband_ε2": {"0.5 eV": 122, "0.75 eV": 68, "1 eV": 46, "1.25 eV": 34, "1.5 eV": 26, "2 eV": 21, "3 eV": 18, "5 eV": 5.8}, "plasmonic_quality_−ε1/ε2_at_633_nm": 0.08, "colour_CIELAB": {"L*": 80, "a*": 1, "b*": -3, "C*": 4}, "sunlight_absorbed_by_an_opaque_piece_percent": 35, "daylight_through_a_10_nm_film_percent": 19, "width_of_hyperbolic_range_eV": 0.0, "absorption_of_a_small_sphere_in_water_um2_per_um3": {"400 to 700 nm": 12, "700 to 1350 nm": 4.5}, "mean_interband_ε2_from_800_to_2500_nm": 53}, "ground_state": {"method": "r²SCAN", "program": "dft", "energy_above_hull_meV_per_atom": 0, "magnetic_order": "ferrimagnetic"}, "notes_on_the_results": {"notes": ["The free electrons' plasma energy is 3.61 eV (3.6 across c and 3.7 along c). With the transitions between bands, the lowest plasmon lies at 9.08 eV, where the mean ε₁ rises through zero and ε₂, with the free electrons' part, is 1.9.", "The mean ε₂ of the transitions between bands is already over 1 at 0.3 eV, the lowest energy that is looked at, so no onset is given. A clear window, in which it stays under 1 just above the plasmon, is looked for only where the plasmon lies under 5 eV.", "The absorption of a small sphere of it in water has no strong, clear peak between 0.5 and 5 eV, but rises to 93 μm² per μm³ by 5 eV. The sphere's plasmon needs ε₁ near −3.5 and a small ε₂."]}, "run_times": {"this_property": ["r²SCAN single point with independent-particle optics (19 atoms, 400 k-points, 356 bands, k·p interpolation between the k-points, spin-polarised): 3.1 min on 16 vCPUs (AMD EPYC)."]}}